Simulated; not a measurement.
{"formula": "LuAgOTe", "space_group": "P4/nmm", "property": "relaxed structure and formation energy", "method": {"name": "r²SCAN", "program": "dft", "known_error": "On compounds other than oxides and halides in our tests, it missed measured formation enthalpies by 0.06 eV per atom and volumes by 1.6% on average. Its competing phases and elements may have used any of our builds. Put on one zero, their energies agreed within 0.13 meV per atom in nine of ten, but about one magnetic run in fifty ended in another state."}, "notes": ["A learned potential took the relaxation's first steps, and DFT finished it. No distortion of lower symmetry was looked for, except any that an order of spins or orbitals brings, so the crystal may be unstable against one.", "The values with spin–orbit coupling rest on a further run, with no atom moved. All the others leave it out.", "The hull is built from a list of measured and predicted phases of these elements, in the same method. Most of those were relaxed by a learned potential and then loosely by DFT, which in a few left the potential's cell as it was.", "In our tests the cohesive energies of 22 transition metals missed by 0.4 eV per atom on average, and a compound carries its elements' errors in proportion.", "Our list of phases has no other structure of this formula, so none was compared.", "r²SCAN puts Cu's and Ag's filled d levels too high, so such a compound's gap is typically 0.6 to 1.1 eV too narrow, and can close.", "With spin–orbit coupling a gap in r²SCAN is usually too narrow, so it needn't be nearer the real one than the gap without."], "structure": {"origin_choice": 2, "cell": {"a": 3.974, "c": 10}, "sites": [["Ag", "2a", 0.75, 0.25, 0], ["Lu", "2c", 0.25, 0.25, 0.398], ["O", "2b", 0.75, 0.25, 0.5], ["Te", "2c", 0.25, 0.25, 0.7861]], "relaxed_in": "r²SCAN", "before_relaxation": {"source": "a calculated one from the Alexandria database", "space_group": "P4/nmm", "origin_choice": 2, "cell": {"a": 3.991, "c": 10.032}, "sites": [["Ag", "2a", 0.75, 0.25, 0], ["Lu", "2c", 0.25, 0.25, 0.3997], ["O", "2b", 0.75, 0.25, 0.5], ["Te", "2c", 0.25, 0.25, 0.7851]]}}, "values": {"formation_energy_eV_per_atom": -1.953, "energy_above_hull_meV_per_atom": 64, "cohesive_energy_eV_per_atom": 5.03, "band_gap_eV": 1.47, "gap_is_direct": false, "least_direct_gap_eV": 1.6, "density_g_per_cm3": 8.97, "volume_Å3_per_atom": 19.74, "magnetic_order": "none", "formation_energy_with_spin_orbit_eV_per_atom": -1.945, "band_gap_with_spin_orbit_eV": 1.36, "least_direct_gap_with_spin_orbit_eV": 1.36, "dimensions_of_bonding": 3, "is_polar": false, "nearest_neighbours_Å": {"Lu–O": 2.23, "Ag–Ag": 2.81, "Ag–Te": 2.92}, "neighbours": {"Ag": "4 Ag at 2.81 Å and 4 Te at 2.92 Å", "Lu": "4 O at 2.23 Å and 4 Te at 3.36 Å [LuO₄Te₄ square antiprism; 1 more Te at 3.88 Å]", "O": "4 Lu at 2.23 Å", "Te": "4 Ag at 2.92 Å and 4 Lu at 3.36 Å"}, "shortest_distances_of_other_pairs_Å": {"Lu–Lu": 3.47}, "lowest_mixture_of_other_formulas": [{"formula": "Lu2O2Te", "space_group": "Pnma", "share_of_atoms": 0.625, "formation_energy_eV_per_atom": -3.165, "structure_is_from": "our own calculations"}, {"formula": "Ag2Te", "space_group": "P2_1/c", "share_of_atoms": 0.375, "formation_energy_eV_per_atom": -0.103, "structure_is_from": "our own calculations"}], "energy_above_that_mixture_meV_per_atom": 64}, "notes_on_the_results": {"notes": ["Through its 4 Te, Ag shares edges with 4 Ag and 4 Lu, and corners with 4 Ag (Ag–Te–Ag 86°) and 8 Lu. Through its 4 O and 4 Te, Lu shares faces with 4 Lu, edges with 4 Ag and 4 Lu, and corners with 8 Ag and 4 Lu.", "The formation energy is relative to fcc Ag, hcp Lu (ferromagnetic in r²SCAN, unlike the real metal; the moments lower that metal by about 25 meV per Lu atom), O₂ molecules and trigonal Te.", "No moments survive from a start with parallel spins.", "The band gap is indirect, from a point near k = (0.36, 0, 0) to Γ. The least direct gap lies at Γ. Here k is in the reciprocal axes of the conventional cell."]}, "run_times": {"relaxation_and_ground_state": ["The learned potential PET-MAD, first guess at the structure, which DFT may not use (8 atoms): 10 s on 4 vCPUs (Intel Xeon).", "r²SCAN single point, 3 runs (8 atoms): from 6 s (36 k-points) to 13 s (256 k-points) on 4 vCPUs (Intel Xeon), summing to 30 s.", "r²SCAN relaxation (8 atoms, 64 k-points, 4 steps): 17 s on 4 vCPUs (Intel Xeon).", "r²SCAN single point with band energies, 2 runs (8 atoms, 64 k-points): 15 s (bands at 23 k-points) and 16 s (bands at 62 k-points) on 4 vCPUs (Intel Xeon).", "r²SCAN+SOC single point with band energies (8 atoms, 36 k-points, bands at 12 k-points): 20 s on 4 vCPUs (Intel Xeon).", "r²SCAN+SOC single point with band energies (8 atoms, 36 k-points, with a search for the band edges over many further k-points): 5 s on 16 vCPUs (AMD EPYC).", "Together these used 8.5 vCPU-minutes."]}}